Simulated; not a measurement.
{"formula": "Ag2SiSe3", "space_group": "Cmc2_1", "property": "infrared spectrum", "method": {"name": "r²SCAN+rVV10, from the harmonic vibrations at Γ and the Born charges, with the response to a field in r²SCAN", "program": "dft", "known_error": "In our tests of r²SCAN on 200 measured infrared and Raman lines of 41 crystals, half of the frequencies were within 1.6% and nine in ten within 7%, soft ones worst, but no intensity was compared with a measurement."}, "notes": ["By symmetry, the optical modes are 8A2, seen in Raman spectra alone; and 9A1 + 7B1 + 9B2, seen in both Raman and infrared spectra.", "Only a few kinds of bond are examined in naming a mode's motion, so it may also stretch others.", "The lines are at their harmonic, transverse frequencies. Stability away from Γ wasn't calculated. Intensities are areas, averaged over directions and for a mole of the formula as it's written. A relative one has the largest as 100, and is null where symmetry forbids the line. Brackets give the direction of the field that is absorbed. Only the main shares of the kinetic energy are given.", "The remaining notes are on the crystal's structure and ground state.", "r²SCAN+rVV10 puts Cu's and Ag's filled d levels too high, so such a compound's gap is typically 0.6 to 1.1 eV too narrow, and can close."], "caution": "Some of these results are doubtful; see the notes after them.", "values": {"infrared_active_lines": 25, "strongest_line_cm-1": 308, "its_intensity_km_per_mol": 414, "total_intensity_km_per_mol": 1384, "highest_polar_longitudinal_frequency_cm-1": 472, "lines": [{"frequency_cm-1": 17, "symmetry": "A2", "relative_intensity": null, "raman_active": true, "kinetic_energy": "Ag 78%, Se 22%"}, {"frequency_cm-1": 25, "symmetry": "A1 (∥ c)", "relative_intensity": 0, "raman_active": true, "kinetic_energy": "Ag 65%, Se 33%"}, {"frequency_cm-1": 29, "symmetry": "A2", "relative_intensity": null, "raman_active": true, "kinetic_energy": "Ag 70%, Se 30%"}, {"frequency_cm-1": 38, "symmetry": "B2 (∥ b)", "relative_intensity": 0, "raman_active": true, "kinetic_energy": "Ag 84%, Se 15%"}, {"frequency_cm-1": 39, "symmetry": "B1 (∥ a)", "relative_intensity": 0, "raman_active": true, "kinetic_energy": "Ag 68%, Se 32%"}, {"frequency_cm-1": 42, "symmetry": "A1 (∥ c)", "relative_intensity": 0, "raman_active": true, "kinetic_energy": "Ag 86%"}, {"frequency_cm-1": 51, "symmetry": "B1 (∥ a)", "relative_intensity": 0, "raman_active": true, "kinetic_energy": "Ag 69%, Se 26%"}, {"frequency_cm-1": 58, "symmetry": "B2 (∥ b)", "relative_intensity": 0, "raman_active": true, "kinetic_energy": "Ag 77%, Se 19%"}, {"frequency_cm-1": 74, "symmetry": "A2", "relative_intensity": null, "raman_active": true, "kinetic_energy": "Ag 66%, Se 28%"}, {"frequency_cm-1": 77, "symmetry": "B1 (∥ a)", "relative_intensity": 8, "raman_active": true, "kinetic_energy": "Ag 58%, Se 38%"}, {"frequency_cm-1": 100, "symmetry": "A1 (∥ c)", "relative_intensity": 2, "raman_active": true, "kinetic_energy": "Se 45%, Ag 40%, Si 15%"}, {"frequency_cm-1": 100, "symmetry": "A2", "relative_intensity": null, "raman_active": true, "kinetic_energy": "Se 64%, Ag 30%"}, {"frequency_cm-1": 115, "symmetry": "A2", "relative_intensity": null, "raman_active": true, "kinetic_energy": "Se 93%"}, {"frequency_cm-1": 117, "symmetry": "B2 (∥ b)", "relative_intensity": 4, "raman_active": true, "kinetic_energy": "Ag 50%, Se 42%"}, {"frequency_cm-1": 120, "symmetry": "B1 (∥ a)", "relative_intensity": 0, "raman_active": true, "kinetic_energy": "Se 87%"}, {"frequency_cm-1": 143, "symmetry": "A1 (∥ c)", "relative_intensity": 0, "raman_active": true, "kinetic_energy": "Se 59%, Ag 30%"}, {"frequency_cm-1": 157, "symmetry": "B2 (∥ b)", "relative_intensity": 3, "raman_active": true, "kinetic_energy": "Se 79%, Ag 19%"}, {"frequency_cm-1": 160, "symmetry": "A2", "relative_intensity": null, "raman_active": true, "kinetic_energy": "Se 77%, Ag 23%"}, {"frequency_cm-1": 161, "symmetry": "B1 (∥ a)", "relative_intensity": 2, "raman_active": true, "kinetic_energy": "Se 79%, Ag 20%"}, {"frequency_cm-1": 163, "symmetry": "A1 (∥ c)", "relative_intensity": 10, "raman_active": true, "kinetic_energy": "Se 81%, Ag 17%"}, {"frequency_cm-1": 170, "symmetry": "B2 (∥ b)", "relative_intensity": 4, "raman_active": true, "kinetic_energy": "Se 82%, Ag 15%"}, {"frequency_cm-1": 170, "symmetry": "A2", "relative_intensity": null, "raman_active": true, "kinetic_energy": "Se 70%, Ag 28%"}, {"frequency_cm-1": 176, "symmetry": "B1 (∥ a)", "relative_intensity": 0, "raman_active": true, "kinetic_energy": "Se 71%, Ag 28%"}, {"frequency_cm-1": 178, "symmetry": "B2 (∥ b)", "relative_intensity": 2, "raman_active": true, "kinetic_energy": "Se 88%"}, {"frequency_cm-1": 179, "symmetry": "A1 (∥ c)", "relative_intensity": 2, "raman_active": true, "kinetic_energy": "Se 80%, Ag 16%"}, {"frequency_cm-1": 204, "symmetry": "A1 (∥ c)", "relative_intensity": 3, "raman_active": true, "kinetic_energy": "Se 94%"}, {"frequency_cm-1": 224, "symmetry": "B2 (∥ b)", "relative_intensity": 0, "raman_active": true, "kinetic_energy": "Se 95%"}, {"frequency_cm-1": 308, "symmetry": "A1 (∥ c)", "relative_intensity": 100, "raman_active": true, "kinetic_energy": "Si 72%, Se 28%", "motion": "stretches Si–Se"}, {"frequency_cm-1": 336, "symmetry": "B2 (∥ b)", "relative_intensity": 14, "raman_active": true, "kinetic_energy": "Si 84%, Se 16%", "motion": "stretches Si–Se"}, {"frequency_cm-1": 393, "symmetry": "B2 (∥ b)", "relative_intensity": 80, "raman_active": true, "kinetic_energy": "Si 84%, Se 16%", "motion": "stretches Si–Se"}, {"frequency_cm-1": 396, "symmetry": "A1 (∥ c)", "relative_intensity": 5, "raman_active": true, "kinetic_energy": "Si 80%, Se 20%", "motion": "stretches Si–Se"}, {"frequency_cm-1": 452, "symmetry": "B1 (∥ a)", "relative_intensity": 91, "raman_active": true, "kinetic_energy": "Si 81%, Se 19%", "motion": "stretches Si–Se"}, {"frequency_cm-1": 457, "symmetry": "A2", "relative_intensity": null, "raman_active": true, "kinetic_energy": "Si 83%, Se 17%", "motion": "stretches Si–Se"}]}, "structure": {"cell": {"a": 11.922, "b": 7.333, "c": 6.635}, "sites": [["Ag", "8b", 0.1435, 0.1347, 0], ["Si", "4a", 0, 0.3433, 0.4625], ["Se", "4a", 0, 0.3645, 0.8232], ["Se", "8b", 0.1601, 0.2025, 0.3851]], "relaxed_in": "r²SCAN+rVV10", "starting_structure": "a calculated one, made by putting other elements into a structure from the Materials Project or the Crystallography Open Database and relaxing it with the learned potential PET-OMat"}, "ground_state": {"method": "r²SCAN+rVV10", "program": "dft", "energy_above_hull_meV_per_atom": 40, "magnetic_order": "none"}, "notes_on_the_results": {"notes": ["The second strongest line, at 452 cm⁻¹, is 91% as strong as the strongest, so a small error could make them change places.", "The Born charges, as means over directions and each element's atoms, are 1.16 for Ag, 2.91 for Si and −1.74 for Se. A line's dipole needn't follow from the mean Born charges, since their principal values run from −3.37 to −0.69 for Se.", "The lowest vibration at Γ, at 17 cm⁻¹, is too near zero to tell whether the crystal would distort.", "The remaining notes are on the crystal's structure and ground state.", "Another structure of this formula, one built by analogy with a form of Ag₂SiS₃, in space group P2_1/c, lies 18 meV per atom below the crystal."]}, "run_times": {"this_property": ["r²SCAN+rVV10 finite-difference Γ-point phonons with their ground state (12 atoms, 96 k-points): 2.5 min on 16 vCPUs (AMD EPYC).", "r²SCAN DFPT permittivity and Born charges with their ground state (12 atoms, 96 k-points, 600-point k-mesh for the density and further k-points of its own for the field's response): 4.4 min on 16 vCPUs (AMD EPYC).", "Together these used 1.8 vCPU-hours."]}}